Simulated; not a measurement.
{"formula": "Ba5V3O12F", "space_group": "P6_3/m", "property": "point defect", "of": {"defect": "O vacancy", "site": ["O", "12i", 0.0918, 0.3466, 0.5765]}, "method": {"name": "r²SCAN supercell at one k-point, searched from several starting structures in PBEsol, corrected for its size, and set against HSE06's band edges", "program": "VASP 6.6.1, with our DFT code for the band edges and the permittivity, our DFT code for the search for higher spins, and pydefect 0.10.1 for the correction", "known_error": "Seven anion vacancies' levels were 0.6 eV from measured ones on average; formation energies were 0.5 eV off for Schottky and Frenkel pairs, nearly all in halides, and a like calculation of neutral oxygen vacancies was 0.8 eV off."}, "notes": ["The remaining notes are on the crystal's structure and ground state.", "In our tests on thirteen oxides of pentavalent V, the gap in r²SCAN was from 13% narrower than the measured one to 30% wider, and more often wider."], "structure": {"cell": {"a": 10.448, "c": 7.871}, "sites": [["Ba", "4f", "1/3", "2/3", 0.0006], ["Ba", "6h", 0.0151, 0.2552, 0.25], ["V", "6h", 0.4015, 0.3677, 0.25], ["O", "6h", 0.1549, 0.6739, 0.25], ["O", "6h", 0.5339, 0.1249, 0.25], ["O", "12i", 0.0918, 0.3466, 0.5765], ["F", "2a", 0, 0, 0.25]], "relaxed_in": "r²SCAN", "starting_structure": "a calculated one from the Materials Cloud three-dimensional crystals database, as copied in the data set Massive Atomic Diversity"}, "values": {"host_band_gap_eV": 5.68, "stable_charges": null, "transition_levels": [{"charges": "+2/+1", "above_valence_band_eV": 2.84, "below_conduction_band_eV": 2.84}, {"charges": "+1/0", "above_valence_band_eV": 3.48, "below_conduction_band_eV": 2.2}], "formation_energy_with_fermi_level_at_valence_band_top_eV": {"+2": -5.69, "+1": -2.85, "0": 0.63}, "formation_energy_with_fermi_level_in_mid_gap_eV": -0.01, "growth_for_these_energies": {"favours_the_defect": "most", "chemical_potentials_from_elements_at_0_K_eV": {"O": -4.76}, "in_equilibrium_with": ["elemental V", "solid BaF₂ from the Materials Project", "solid Ba₂VO₄ from the Materials Project"]}, "opposite_growth": {"chemical_potentials_from_elements_at_0_K_eV": {"O": -1.1}, "in_equilibrium_with": ["O₂ gas at 1000 K and 1 bar"], "adds_to_formation_energy_eV": 3.66}, "unpaired_electrons": {"+2": 0, "+1": 1, "0": 0}, "capture_of_a_carrier": {"charge_before": 2, "captures": "electron", "zero_phonon_line_eV": 2.84, "relaxation_energy_eV": null, "mean_phonon_energy_meV": null, "huang_rhys_factor": null, "classical_barrier_to_nonradiative_capture_eV": null, "emission_peak_if_radiative_eV": null, "emission_width_at_300_K_eV": null}}, "ground_state": {"method": "r²SCAN", "program": "our DFT code", "energy_above_hull_meV_per_atom": 0, "magnetic_order": "none"}, "notes_on_the_results": {"notes": ["Charges from +2 to −2 were calculated, in a supercell of 84 atoms whose images lie 10.4 Å apart. There, at one mean-value k-point, away from Γ, VASP relaxed eleven defect structures with PBEsol, and then, with r²SCAN, the best at each charge that the defect held. A relaxation stops, often at its first step in the second functional, once it is predicted to gain under 4 meV more in the first or 8 meV in the second, and that gain is counted. One that runs out of steps may have up to 50 meV left. The size correction (after Kumagai and Oba) uses a static permittivity of 10.0 to 10.6 by axis. Of three sites it is on the one that is lowest at a charge of +2, by 1.88 and 1.92 eV in PBEsol. Its other charges were started only there, and on another site its levels may differ.", "Aligned by the mean electrostatic potential, HSE06's valence-band top lies 0.71 eV below r²SCAN's, and its conduction-band bottom 0.56 eV above r²SCAN's, whose gap is 4.41 eV with the supercell's settings. Unless it is said below, a deep level stays put while those edges move, so its depth changes by that edge's shift.", "It isn't known whether the defect can turn negative.", "At a charge of +2, one O atom nearby moves 2.8 Å, into the empty site (so that the vacancy is then on that atom's site), and then has 1 V at 1.68 Å. At a charge of +1, with one unpaired electron and 82% of the atoms' spin on one V, its nearest V (at first 1.71 Å away) moves about 0.2 Å outwards. At a charge of 0, its nearest V (at first 1.71 Å away) moves about 0.25 Å outwards.", "Where a closed shell's last filled and first empty orbitals lay close in energy and were at least partly localised, our DFT code relaxed it in r²SCAN both without spin and as a triplet. For the charge of −2, where they lay 0.01 eV apart, the triplet puts an electron into the conduction band, and so isn't counted as a state of the defect; its total energy is 0.25 eV lower than the closed shell's. With the true, wider gap the defect might hold such a triplet, so the spin at −2 is unsure in r²SCAN. No state with opposed spins and no net moment was sought.", "For the charge of −2 the higher spin is passed over only for how its spread carriers are counted. With the true, wider gap the defect might hold them otherwise than in r²SCAN, and that spin might then be the lower. So the energy at a charge of −2 turns on that, and isn't settled. That leaves the list of stable charges unsettled.", "At a charge of +2 the defect can capture an electron from the conduction-band bottom, which frees 2.84 eV. The energy that the atoms then give to phonons is uncertain, since before they move the captured carrier may lie partly in a band, so it isn't given, and nor is what follows from it. Any error in HSE06's gap passes into these energies. The electron is taken from its band's edge, though by this method it first traps itself in this crystal, by 0.89 eV, which would lower the zero-phonon line by as much.", "This method gives each carrier all of its band edge's move from r²SCAN to HSE06, or none of it, though a carrier may really take a part. Carriers in a wide orbital are given all of it, which raises the calculated state by 1.1 eV at a charge of −2, and may be too much. So the energy at a charge of −2 turns on that, and isn't settled. That leaves the same results unsettled.", "With the Fermi level at the valence-band top, F on O's site and a distant vacancy of F together seem to cost less, so there this vacancy may turn into such a pair.", "These numbers aren't settled, and are only for information. The charges that came out stable are +2, +1 and 0. With the Fermi level at the valence-band top, the formation energy came out at 12.17 eV at a charge of −2.", "F₂ and O₂ are taken as no richer than at 1000 K and 1 bar, and all else is at 0 K. With the Fermi level less than 2.85 eV above the valence-band top its energy is below zero, so it would form until it had pushed the Fermi level back.", "At a charge of +2 the vacancy has moved from the site that is named to a neighbouring one, which may be of another kind. Only the nearest neighbours are listed, so longer bonds may be left out. In such a compound of V, HSE06's gap may be too wide as well as too narrow, and the levels' depths err with it. The edges' error also passes into the formation energies of charged states, and of those with a shallow or localised carrier."]}, "run_times": {"this_property": ["Our DFT code, r²SCAN single point (42 atoms, 3×3×3 k-mesh): 34 s on 4 vCPUs (Intel Xeon).", "Our DFT code, HSE06 single point with band energies (42 atoms, 12 k-points, bands at 2 k-points): 5.6 min on 16 vCPUs (Intel Xeon).", "Our DFT code, r²SCAN single point with band energies (42 atoms, 36 k-points, bands at 4 k-points): 8 s on 16 vCPUs (AMD EPYC).", "Our DFT code, r²SCAN DFPT Γ-point phonons, permittivity and Born charges with their ground state (42 atoms, 3×3×3 k-mesh, further k-points of its own for the field's response): 3.0 min on 16 vCPUs (AMD EPYC).", "pydefect, finite-size charge corrections, 15 runs: 2 to 5 s each on 4 vCPUs, summing to 51 s.", "Our DFT code, r²SCAN relaxation of a supercell's atoms, to compare its spins, 2 runs (83 atoms, 1 k-point): 4.7 min (2 steps) and 27 min (spin-polarised, 5 steps) on 4 vCPUs (Intel Xeon).", "Its runs, timed or not, include those on the perfect crystal, and any on an element, but not those behind its hull of competing phases."]}}